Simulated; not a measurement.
{"formula": "Sc8Ge3Se4S", "space_group": "R-3m", "property": "orbital make-up of the electronic states", "method": {"name": "r²SCAN, with Löwdin's projections of the states", "program": "our DFT code", "known_error": "In our tests on 61 crystals, our DFT code and VASP agreed within 0.05 eV on a centre and 1 point on a share nine times in ten, but another choice of orbitals often changes a share by 10 to 60% of itself, and typically moves a centre by 0.1 eV, or by 0.3 for an early metal's d and 0.7 for a metal's p."}, "notes": ["Our DFT code projects the states on free atoms' orbitals, made orthogonal by Löwdin's method, and our own script averages over energy, so counts and shares are approximate.", "A shell's centre is the mean energy of the middle 80% of its filled states, over all its element's atoms, and its marks are the means around their 10% and 90% points. Its count includes its share of the bonds, so a formally empty shell has one too.", "Energies are from the Fermi level, and states are counted down to −17 eV. A shell may have gaps between its marks, so its centre is a mean and needn't be a level. Weight in a distant band can pull a mark far out, and the centre too.", "Densities of states are of both spins, and are converged to about 5%, except beside narrow peaks and in dips. Those at the Fermi level are averaged over about 0.1 eV, so beside a steep edge they take in its tail.", "The rest of the states lies in shells that aren't named, such as most elements' outer s, or in no orbital, as between the atoms. Most metals' empty p shells aren't projected on, so their neighbours' counts and shares take in part of that weight.", "The d shell of Sc is wide enough to take in part of the neighbours' states, so its weight in the filled states and at the Fermi level can be too high.", "These states are calculated without spin–orbit coupling, which would split Se 4p."], "structure": {"cell": {"a": 7.706, "c": 19.062}, "sites": [["Sc", "6c", 0, 0, 0.2459], ["Sc", "18h", 0.1653, 0.8347, 0.0888], ["Ge", "9d", 0.5, 0, 0.5], ["Se", "3a", 0, 0, 0], ["Se", "9e", 0.5, 0, 0], ["S", "3b", 0, 0, 0.5]], "relaxed_in": "r²SCAN", "starting_structure": "a calculated one from the Alexandria database"}, "values": {"filled_shells": {"Sc 3d": {"electrons_per_atom": 1.8, "centre_eV": -2.93, "lower_mark_eV": null, "upper_mark_eV": -0.6}, "Ge 4s": {"electrons_per_atom": 1.4, "centre_eV": -8.72, "lower_mark_eV": -9.3, "upper_mark_eV": -7.1}, "Ge 4p": {"electrons_per_atom": 3.4, "centre_eV": -2.17, "lower_mark_eV": -4.4, "upper_mark_eV": -1.2}, "Se 4p": {"electrons_per_atom": 4.8, "centre_eV": -4.68, "lower_mark_eV": -5.9, "upper_mark_eV": -3.3}, "S 3p": {"electrons_per_atom": 4.8, "centre_eV": -5.18, "lower_mark_eV": -6.1, "upper_mark_eV": -3.9}}, "states_at_the_fermi_level_per_eV_per_atom": 0.25, "mean_states_per_eV_per_atom_in_ranges_from_the_fermi_level": {"−1.5 to 0 eV": 0.24, "−0.3 to 0 eV": 0.22, "0 to 0.3 eV": 0.34, "0 to 1.5 eV": 0.69}, "shares_at_the_fermi_level_percent": {"Sc 3d": 83, "Ge 4p": 6, "Se 4p": 5, "S 3p": 1, "the rest": 6}, "states_at_the_fermi_level_per_eV_per_atom_of_its_element": {"Sc 3d": 0.42, "Ge 4s": 0.001, "Ge 4p": 0.077, "Se 4p": 0.046, "S 3p": 0.035}}, "ground_state": {"method": "r²SCAN", "program": "our DFT code", "energy_above_hull_meV_per_atom": 0, "magnetic_order": "none"}, "notes_on_the_results": {"notes": ["Part of Sc 3d lies far down, among the s bands, which pull its lower mark down to −7.8 eV, so that isn't given as a value.", "Within 1.5 eV of the Fermi level the density of states, per eV and atom and averaged over about 0.1 eV, is highest (1.43) at the upper end of that range. Within 1.5 eV of the Fermi level it is lowest (0.10) at −0.70 eV."]}, "run_times": {"this_property": ["Our DFT code, r²SCAN single point with density of states (16 atoms, 6×6×6 k-mesh, 11×11×11 k-mesh for the density of states): 38 s on 16 vCPUs (AMD EPYC)."]}}